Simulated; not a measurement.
{"formula": "C3H5NS2", "space_group": "P-1", "property": "refractive index and optical absorption", "method": {"name": "r²SCAN+rVV10 by independent particles, moved to HSE06's gap, without excitons, local fields, phonons or spin–orbit coupling", "program": "dft", "known_error": "In our tests on three crystals of molecules or rare-gas atoms the refractive index was 6 to 9% too high, partly because their relaxed cells are denser than the measured ones."}, "notes": ["Local fields, which are strong in a molecule or a molecular ion, would lower the index most along its bonds, and can halve the birefringence.", "The onsets rest on HSE06's gap, which is too narrow in such crystals, and leave out excitons, which lower a real edge and so take back much of that error, or reverse it. In our two tests, that gap lay 0.3 and 0.4 eV above the measured edge of absorption.", "Coordinates of k are in the reciprocal axes of the conventional cell.", "The remaining notes are on the crystal's structure and ground state.", "In a crystal of molecules, the gap in r²SCAN+rVV10 was typically 35 to 45% narrower than by G₀W₀ in our tests."], "values": {"refractive_index_at_long_wavelengths": 1.91, "electronic_permittivity": 3.64, "refractive_index_at_589_nm": 1.97, "refractive_index_at_589_nm_by_polarisation": {"at 24° from c": 1.69, "at 43° from b": 1.98, "at 48° from b": 2.2}, "birefringence_at_long_wavelengths": 0.442, "birefringence_at_589_nm": 0.511, "abbe_number": 20, "onset_of_direct_absorption_at_1_per_μm_eV": 3.93, "onset_above_band_gap_eV": 0.1, "onset_of_direct_absorption_at_10_per_μm_eV": 4.25, "direct_absorption_at_589_nm_per_μm": 0, "efficiency_of_an_ideal_solar_cell_0.5_μm_thick_by_direct_absorption_percent": 0.1}, "structure": {"cell": {"a": 5.376, "b": 6.393, "c": 7.531, "alpha": 84.6, "beta": 75.59, "gamma": 71.93}, "sites": [["C", "2i", 0.0727, 0.1558, 0.2299], ["C", "2i", 0.1089, 0.4611, 0.6996], ["C", "2i", 0.3083, 0.2408, 0.125], ["H", "2i", -0.002, 0.0821, 0.1367], ["H", "2i", 0.1354, 0.0308, 0.3324], ["H", "2i", 0.3132, 0.6819, 0.5929], ["H", "2i", 0.3544, 0.2138, 0.9781], ["H", "2i", 0.4876, 0.1643, 0.1778], ["N", "2i", 0.1425, 0.6589, 0.68], ["S", "2i", 0.2043, 0.536, 0.1621], ["S", "2i", 0.3307, 0.2275, 0.6079]], "relaxed_in": "r²SCAN+rVV10", "starting_structure": "a measured one from the Crystallography Open Database"}, "ground_state": {"method": "r²SCAN+rVV10", "program": "dft", "energy_above_hull_meV_per_atom": 147, "magnetic_order": "none"}, "notes_on_the_results": {"notes": ["Every transition is moved up by 0.79 eV, which makes the least direct gap 3.83 eV, as in HSE06. That is also its band gap.", "The transition across r²SCAN+rVV10's least direct gap, at the zone-boundary point k = (0.5, 0.5, 0.5), is forbidden or nearly so: its Kane energy 2|p|²/m is under 0.01 eV. The first transition at that point whose mean Kane energy is 1 eV or more lies 0.33 eV higher.", "Some polarisation reaches 1 per μm at 3.88 eV, and at 4.31 eV all of them do, a spread of 0.43 eV. The first polarisation lies at 57° from a and the last at 20° from c, 84° apart.", "Up to 11 eV, the mean ε₂, smoothed by 0.1 eV, has peaks of 4.5 at 5.0 eV, 3.5 at 8.3 eV, 3.6 at 9.2 eV and 5.6 at 10.3 eV."]}, "run_times": {"this_property": ["HSE06 single point with band energies (22 atoms, 24 k-points, bands at 4 k-points): 11 s on 16 vCPUs (AMD EPYC).", "r²SCAN+rVV10 single point with independent-particle optics (22 atoms, 80 k-points, 40-point k-mesh for the optics, 91 bands, k·p interpolation between the k-points): 19 s on 16 vCPUs (AMD EPYC).", "r²SCAN+rVV10 single point with independent-particle optics (22 atoms, 80 k-points, 1 k-point for the optics, 33 empty bands): 12 s on 16 vCPUs (AMD EPYC).", "Together these used 11 vCPU-minutes."]}}